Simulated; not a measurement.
{"property": "charge levels of a point defect", "host": "diamond", "formula": "C", "space_group": "Fd-3m", "defect": "Si on a site of C", "symbol": "Si_C", "method": "The defects' values and the gaps are calculated by DFT, and not measured. The main ones are the hybrid HSE06's, with r²SCAN's beside them where those were obtained. The program is the DFT code, a plane-wave PAW code, at 420 eV, with one mean-value k-point in each supercell. In every functional the cell is held at r²SCAN's lattice, and the host's sites and the distances between them are r²SCAN's. At each charge r²SCAN relaxed many starts in the small cell (sites, bonds made or broken, spins and random moves), and the best of those in the main cell. HSE06 then relaxed the best few at the charges that might be stable, with further starts where a carrier might settle on one atom. In the main cell the lowest states' energies add r²SCAN's change from that k-point to a 2×2×2 mesh. Charged cells have Kumagai and Oba's correction (Phys. Rev. B 89, 195205), by our own code, with the static permittivity. Band edges are the perfect crystal's in the same functional, a hybrid's from a coarse mesh plus r²SCAN's change to a fine one, and they aren't shifted to the measured gap. As a check of the size, r²SCAN's lowest structures were relaxed again in the large cell. There is no spin–orbit coupling, dispersion term or vibrational energy. Each run's spin is collinear and fixed. Open shells with no net spin were tried only on dangling bonds in a covalent crystal, or where some moments had turned over by themselves. Holes on separate anions were mostly tried only with parallel spins, so their net spin is undecided.", "known_error": "Against 60 measured levels of pairs, most of them in Si and none a deep one in an oxide, this method's HSE06 missed by 0.09 eV on average and by at most 0.42, so close levels or spins may be in the wrong order, and 14 of the 60 came out metastable or at or beyond a band's edge. Against 18 measured binding energies HSE06 missed by 0.21 eV on average and by at most 0.74, nearly always binding too strongly. Other functionals' values weren't checked against measurements. Levels in wide-gap oxides and nitrides are probably less sure, since they move with the share of exact exchange. The large cell moved about 95% of r²SCAN's levels and bindings by 0.09 eV or less, though it tends to move a layered host's further. Searching 61 defects again, with three times the random moves, found a lower state in HSE06 for 5 of them, by 0.2 to 0.5 eV, and at 7 of 183 stable charges.", "definitions": "Each charge has the lowest sites, shape and spin that were found for it, so a level may join states on unlike sites. Levels are thermodynamic. Stable charges, structures and unlabelled values are HSE06's. A level at or just beyond an edge is of a localised state, and may lie inside the real gap, above all where HSE06's is too narrow. Another functional's values are for the same charges, from its own valence band, and may lie outside its own gap. They're left out where no such state was obtained in it, or its lowest isn't counted. A state isn't counted if a carrier has over 30% of its weight spread on the far half of the atoms, so shallow, hydrogen-like levels are missing, and such a donor or acceptor shows as charged across the gap. Nor is one in which the host breaks down at an extreme charge, by joining its anions with more holes than the parts bring or by further atoms leaving their sites, though most that have a milder charge's shape do count, as do most pairs with v_O at +2. Such states weren't searched in full. A state's energy is its cell's less the perfect cell's, with its electrons exchanged at the valence band's top and no reservoir for its atoms. Its nearest atoms are in Å from its middle. An atom's moment is the spin in its share of the cell, which can be a neighbour's dangling bond's. A small v is a vacancy.", "notes_with_values_in_HSE06_unless_they_name_another_method": [], "band_gap_eV": {"HSE06": 5.3, "r2SCAN": 4.36}, "stable_charges_in_HSE06": [0], "charge_transition_levels": [], "states": [{"method": "HSE06, with r²SCAN's change to the finer mesh in its energy", "charge": 0, "stable_for_fermi_levels_eV": [0.0, 5.3], "net_spin_μB": 0, "structure": "One Si lies on a 4-fold site of C, with 4 C at 1.73 Å.", "energy_eV": {"HSE06": -381.208}, "of_which_Kumagai_Oba_correction_eV": 0, "nearest_atoms": ["Si 0.00 0.00 0.00", "C -1.00 1.00 -1.00", "C 1.00 1.00 1.00", "C -1.00 -1.00 1.00", "C 1.00 -1.00 -1.00"]}], "search": {"charges_tried": [-2, -1, 0, 1, 2], "r2SCAN_relaxations_in_the_small_cell": 217, "r2SCAN_relaxations_in_the_main_cell": 7, "HSE06_relaxations": 1}, "host_crystal": {"lattice": "relaxed in r²SCAN", "primitive_cell_Å": ["0.0000 1.7800 -1.7800", "-1.7800 -1.7800 0.0000", "0.0000 1.7800 1.7800"], "atoms_Å": ["C -1.3350 0.4450 -1.3350", "C -0.4450 1.3350 1.3350"], "static_permittivity_in_r2SCAN_xx_yy_zz": [5.8, 5.8, 5.8], "supercells": {"small": {"atoms": 96, "nearest_image_Å": 8.7}, "main": {"atoms": 216, "nearest_image_Å": 10.7, "matrix": [[-3, 0, 3], [-3, 0, -3], [-3, -6, -3]], "k_point": [0.23, -0.23, -0.25]}, "large": {"atoms": 512, "nearest_image_Å": 14.2}}}, "run_times": ["search of many r²SCAN relaxations, four at a time, in the small cell, 5 runs (96 atoms): 182 to 391 s each on 16 vCPUs (AMD EPYC).", "r²SCAN relaxation, in the main cell, 8 runs: 29 to 92 s each on 8 vCPUs (AMD EPYC).", "HSE06 band edges, in the primitive cell (2 atoms): 8 s on 32 vCPUs (AMD EPYC).", "r²SCAN band edges, in the primitive cell, 2 runs (2 atoms): 6 to 27 s each on 32 vCPUs (AMD EPYC).", "HSE06 relaxation, in the main cell, 2 runs: 4 to 5 s each on one H100.", "r²SCAN single point, in the main cell on 2×2×2 k-points, 4 runs: 33 to 42 s each on 16 vCPUs (AMD EPYC).", "r²SCAN single point, in the main cell: 24 s on 8 vCPUs (AMD EPYC).", "r²SCAN relaxation, in the large cell: 44 s on 32 vCPUs (AMD EPYC).", "r²SCAN relaxation, in the large cell: 5 s on one H100."]}